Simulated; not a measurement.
{"series": "on bare Mo(110): TaL₅ dissociates at its bond to L", "what_changes": "the ligand L", "about": "These values are gathered from the members' own records, and the series may have further members that aren't given here. A pair of members is compared in the methods that have both. The methods disagree on it if two put it in opposite orders, each by more than any stated margin, and it's otherwise too close to tell if one is within that margin. Signs are counted likewise. A percentage is null where the mean size is within the margin. Agreement between methods doesn't show that they're right.", "quantities": [{"quantity": "the largest rise on the whole way from the reactants to the products, any desorption included, in eV", "methods_and_checks": ["Plane-wave PAW DFT on slabs in the DFT code, with no zero-point terms. A learned potential proposed the structures, r²SCAN+rVV10 converged them, and any other method is a single point on those. This sort of step missed our check against measurements. Against 10 barriers from the gas to the dissociation of H₂, CH₄ and NH₃ on elemental metals, derived from experiments, r²SCAN+rVV10 was off by 0.34 eV on average (55% of their mean size), and too low in 9. Of 24 differences over 0.3 eV between those cases, r²SCAN+rVV10 had the right sign in 24, and was off by 0.26 eV (35%) on average. Most of the references are for a rigid face, where ours relaxes. That of H₂ on Ru is on the way in from the gas, where ours is a later saddle. No precursor was checked. RPBE has no dispersion term, so can put a state that dispersion binds, as it does a large adsorbed molecule, far too high. The methods' agreement is therefore also counted without it."], "members": [{"member": "Cl", "note": "No saddle was found. Its own record lists a doubt.", "r²SCAN+rVV10": 0.0}, {"member": "NMe₂", "note": "No saddle was found. Its own record lists a doubt. Its path starts with one bond already parted, for which no saddle was located.", "r²SCAN+rVV10": 0.0}]}, {"quantity": "the reaction energy, in eV", "methods_and_checks": ["Plane-wave PAW DFT on slabs in the DFT code, with no zero-point terms. A learned potential proposed the structures, r²SCAN+rVV10 converged them, and any other method is a single point on those. This sort of step missed our check against measurements. Against 10 barriers from the gas to the dissociation of H₂, CH₄ and NH₃ on elemental metals, derived from experiments, r²SCAN+rVV10 was off by 0.34 eV on average (55% of their mean size), and too low in 9. Of 24 differences over 0.3 eV between those cases, r²SCAN+rVV10 had the right sign in 24, and was off by 0.26 eV (35%) on average. Most of the references are for a rigid face, where ours relaxes. That of H₂ on Ru is on the way in from the gas, where ours is a later saddle. No precursor was checked. RPBE has no dispersion term, so can put a state that dispersion binds, as it does a large adsorbed molecule, far too high. The methods' agreement is therefore also counted without it."], "members": [{"member": "Cl", "note": "Its own record lists a doubt.", "r²SCAN+rVV10": -5.56, "rev-vdW-DF2": -5.06, "RPBE": -2.82}, {"member": "NMe₂", "note": "Its own record lists a doubt.", "r²SCAN+rVV10": -4.31, "rev-vdW-DF2": -3.8, "RPBE": -0.19}], "agreement": {"margin": 0.03, "all methods but RPBE": {"on_each_member's_sign": {"agree": 2, "disagree": 0}, "on_each_pair's_order": {"agree": 1, "disagree": 0}}, "all methods": {"on_each_member's_sign": {"agree": 2, "disagree": 0}, "on_each_pair's_order": {"agree": 1, "disagree": 0}}, "rev-vdW-DF2 against r²SCAN+rVV10": {"on_each_member's_sign": {"agree": 2, "disagree": 0}, "on_each_pair's_order": {"agree": 1, "disagree": 0}, "mean_difference": 0.505, "mean_absolute_difference_as_percent_of_the_mean_size": 10.2, "mean_absolute_difference_in_changes_between_members_as_percent_of_their_mean_size": 0.8}, "RPBE against r²SCAN+rVV10": {"on_each_member's_sign": {"agree": 2, "disagree": 0}, "on_each_pair's_order": {"agree": 1, "disagree": 0}, "mean_difference": 3.43, "mean_absolute_difference_as_percent_of_the_mean_size": 69.5, "mean_absolute_difference_in_changes_between_members_as_percent_of_their_mean_size": 110.4}}}]}